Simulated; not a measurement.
{"material": "Ir on 3C-SiC(001)", "family": "contacts to silicon carbide", "design": {"semiconductor": "3C-SiC", "face": "(001)", "contact": "Ir"}, "name": "Ir on 3C-SiC(001)", "semiconductor": "3C-SiC", "semiconductor_face": "(001)", "contact": "Ir", "contact_structure": "fcc", "contact_space_group": "Fm-3m", "spin": "none, so any magnetic order is left out", "terminating_element": null, "segregated_element": null, "method": "Periodic cells of alternating semiconductor and contact, each with two interfaces and its own orientation of the contact, which takes the strain. The learned potential PET-MAD chose each cell's endings and arrangement. Our DFT code then relaxed all but the semiconductor's middle in r²SCAN (PAW, 480 eV). A barrier joins r²SCAN's Fermi level to the bulk's HSE06 band edges through the electrostatic potential in that middle, with spin–orbit coupling in the valence edge. It and the interface energy are means of the cell's two interfaces. The interface energy is against the bulk semiconductor and the strained contact, whose strain energy is the learned potential's, at the chemical potentials given, which are in the middle of any range that is left free, and against the pure element for any added atoms. That with no reservoir has each cell at the potentials that favour it least, of those that the two crystals allow. A relaxation has settled once its forces are under 0.12 eV/Å and the next step promises under 0.03 eV, or once they are under 0.35 eV/Å and two steps have gained under 0.03 eV.", "check_against_measurements": {"summary": "This method failed its comparison with measurements on such contacts. Against 8 published barriers of cleanly laid or reacted contacts on bare 6H-SiC, it was 0.39 eV off (root mean square), and 0.18 eV too high on average. Seven more, on oxygen-covered 3C-SiC, were 0.71 eV too low. Over all 15, the difference between two contacts was 0.51 eV off, which is worse than the 0.41 eV of predicting none, and had the right sign in only 12 of 23 pairs that differ by 0.2 eV or more. Most compounds, and interface energies, are unchecked. The calculated gaps are 0.11 to 0.14 eV under the measured ones in Hara's thesis (Kyoto University). So these values are this method's, and aren't known to be a real contact's.", "properties": {}}, "notes": ["with one cell, the barrier is that of the arrangement found, and another search could give a different one", "every interface is clean and at 0 K; the search lets the outer 3 to 4 Å of each crystal mix, which for a reactive metal can take up most or all of the contact, as that may be only 11 Å thick", "the search is short and can miss the lowest arrangement, and the barriers have no image lowering or band bending", "the k-mesh is shifted to leave out the zone's centre, so states at a band's very edge aren't sampled; a negative barrier means that the Fermi level lies in the band, and its size is rough", "VASP supplied the band edges' small steps from the k-mesh to the true extrema, and the spin–orbit shift"], "electron_barrier_eV": 0.89, "hole_barrier_eV": 1.33, "hse06_band_gap_eV": 2.22, "interface_energy_J_per_m2": 1.17, "interface_energy_with_no_reservoir_J_per_m2": 1.62, "values_are": "means over the cells", "cells_without_a_result": 0, "barrier_standard_error_eV": 0.27, "barrier_standard_error_is": "from the 0.27 eV by which such a contact's cells usually scatter", "chemical_potentials_against_the_elements_eV": {"Si": -0.36, "C": -0.36, "Ir": 0.0}, "cells": [{"contact_face": "(100)", "contact_strains_percent": [1.3, 1.3], "area_angstrom2": 37.9, "formula": "C36Ir33Si42", "electron_barrier_eV": 0.89, "hole_barrier_eV": 1.33, "interface_energy_J_per_m2": 1.17, "rough_electron_barriers_at_the_semiconductors_upper_and_lower_faces_from_the_field_in_its_middle_eV": [0.81, 0.97], "k_mesh": [4, 4, 1], "largest_force_eV_per_angstrom": 0.085, "relaxation_settled": true, "thickest_mixed_layer_angstrom": 0.5, "contact_atoms": 33, "contact_atoms_over_3.6_angstrom_from_the_semiconductors": 15, "structure_from_the_learned_potential": {"lattice_angstrom": [[6.157, 0.0, 0.0], [0.0, 6.157, 0.0], [1.668, -1.166, 35.199]], "species": ["Ir", "Ir", "Ir", "Ir", "Ir", "Si", "Ir", "Ir", "Ir", "Ir", "Si", "Si", "Si", "Si", "C", "C", "C", "C", "Si", "Si", "Si", "Si", "C", "C", "C", "C", "Si", "Si", "Si", "Si", "C", "C", "C", "C", "Si", "Si", "Si", "Si", "C", "C", "C", "C", "Si", "Si", "Si", "Si", "C", "C", "C", "C", "Si", "Si", "Si", "Si", "C", "C", "C", "C", "Si", "Si", "Si", "Si", "C", "C", "C", "C", "Si", "Si", "Si", "Si", "C", "C", "C", "C", "Si", "Si", "Si", "Si", "C", "C", "C", "C", "Si", "Si", "Si", "Si", "Ir", "Ir", "Ir", "Ir", "Si", "Ir", "Ir", "Ir", "Ir", "Ir", "Ir", "Ir", "Ir", "Ir", "Ir", "Ir", "Ir", "Ir", "Ir", "Ir", "Ir", "Ir", "Ir", "Ir", "Ir"], "cartesian_positions_angstrom": [[1.645, 1.171, -14.37], [4.162, 2.414, -14.344], [2.929, 4.956, -14.306], [0.44, 3.597, -14.298], [5.339, 6.152, -14.275], [2.271, 3.199, -12.734], [4.776, 4.282, -12.523], [1.084, 5.421, -12.442], [5.965, 1.73, -12.295], [3.213, 1.099, -12.162], [1.505, 1.495, -10.49], [4.637, 1.523, -10.341], [1.795, 4.692, -10.326], [4.317, 4.621, -10.286], [1.536, 3.069, -9.336], [4.596, 3.061, -9.242], [4.641, 6.158, -9.227], [1.545, 0.047, -9.231], [0.004, 3.083, -8.21], [3.056, 3.065, -8.178], [0.014, 6.153, -8.163], [3.082, 0.027, -8.153], [3.07, 4.619, -7.09], [0.008, 4.607, -7.086], [0.005, 1.55, -7.087], [3.074, 1.552, -7.06], [4.618, 4.614, -6.0], [4.623, 1.549, -5.993], [1.54, 4.615, -5.99], [1.535, 1.543, -5.985], [1.537, -0.0, -4.898], [1.538, 3.08, -4.894], [4.619, 0.002, -4.906], [4.619, 3.082, -4.898], [3.079, 3.079, -3.81], [3.079, 0.0, -3.81], [6.157, 3.079, -3.81], [6.157, 0.0, -3.81], [3.079, 4.618, -2.721], [3.079, 1.539, -2.721], [6.157, 4.618, -2.721], [6.157, 1.539, -2.721], [4.618, 1.539, -1.633], [4.618, 4.618, -1.633], [1.539, 1.539, -1.633], [1.539, 4.618, -1.633], [4.618, 3.079, -0.544], [4.618, 0.0, -0.544], [1.539, 3.079, -0.544], [1.539, 0.0, -0.544], [0.0, 0.0, 0.544], [0.0, 3.079, 0.544], [3.079, 0.0, 0.544], [3.079, 3.079, 0.544], [0.0, 1.539, 1.633], [0.0, 4.618, 1.633], [3.079, 1.539, 1.633], [3.079, 4.618, 1.633], [1.539, 4.618, 2.721], [1.539, 1.539, 2.721], [4.618, 4.618, 2.721], [4.618, 1.539, 2.721], [1.539, 0.0, 3.81], [1.539, 3.079, 3.81], [4.618, 0.0, 3.81], [4.618, 3.079, 3.81], [3.073, 3.072, 4.9], [3.076, 0.004, 4.894], [6.162, 3.074, 4.909], [6.161, -0.0, 4.902], [3.07, 4.621, 5.969], [0.012, 4.623, 5.995], [3.071, 1.533, 5.998], [0.001, 1.529, 6.007], [4.602, 4.621, 7.045], [4.612, 1.531, 7.088], [1.56, 4.624, 7.091], [1.54, 1.518, 7.108], [4.578, 6.142, 8.145], [4.613, 3.094, 8.138], [1.567, 3.064, 8.151], [1.564, 6.157, 8.251], [6.101, 5.835, 9.185], [0.008, 3.344, 9.18], [3.098, 3.076, 9.266], [3.134, 6.119, 9.429], [3.552, 1.673, 11.102], [2.809, 4.39, 11.205], [5.287, 5.644, 11.36], [0.242, 3.089, 11.447], [1.364, 0.726, 11.622], [4.542, 3.716, 13.196], [0.944, 4.977, 13.197], [5.738, 1.286, 13.258], [2.128, 2.538, 13.252], [3.368, 0.027, 13.27], [2.719, 4.359, 15.158], [0.238, 3.108, 15.138], [3.928, 1.906, 15.16], [1.481, 0.652, 15.13], [5.194, 5.559, 15.135], [0.847, 4.97, 17.043], [4.552, 3.73, 17.084], [2.102, 2.523, 17.055], [5.797, 1.269, 17.042], [3.313, 0.046, 17.06], [5.195, 5.604, 18.95], [2.695, 4.33, 18.99], [0.234, 3.136, 18.969], [3.947, 1.891, 18.975], [1.483, 0.661, 18.959]]}, "structure_relaxed_in_r2scan": {"lattice_angstrom": [[6.157, 0.0, 0.0], [0.0, 6.157, 0.0], [1.714, -1.205, 35.103]], "species": ["Ir", "Ir", "Ir", "Ir", "Ir", "Si", "Ir", "Ir", "Ir", "Ir", "Si", "Si", "Si", "Si", "C", "C", "C", "C", "Si", "Si", "Si", "Si", "C", "C", "C", "C", "Si", "Si", "Si", "Si", "C", "C", "C", "C", "Si", "Si", "Si", "Si", "C", "C", "C", "C", "Si", "Si", "Si", "Si", "C", "C", "C", "C", "Si", "Si", "Si", "Si", "C", "C", "C", "C", "Si", "Si", "Si", "Si", "C", "C", "C", "C", "Si", "Si", "Si", "Si", "C", "C", "C", "C", "Si", "Si", "Si", "Si", "C", "C", "C", "C", "Si", "Si", "Si", "Si", "Ir", "Ir", "Ir", "Ir", "Si", "Ir", "Ir", "Ir", "Ir", "Ir", "Ir", "Ir", "Ir", "Ir", "Ir", "Ir", "Ir", "Ir", "Ir", "Ir", "Ir", "Ir", "Ir", "Ir", "Ir"], "cartesian_positions_angstrom": [[1.596, 1.205, -14.327], [4.078, 2.442, -14.273], [2.858, 4.97, -14.266], [0.379, 3.667, -14.275], [5.302, 6.181, -14.262], [2.183, 3.1, -12.734], [4.708, 4.335, -12.493], [1.008, 5.47, -12.417], [5.969, 1.809, -12.282], [3.279, 0.898, -12.187], [1.51, 1.479, -10.516], [4.638, 1.514, -10.346], [1.821, 4.687, -10.326], [4.308, 4.62, -10.251], [1.547, 3.051, -9.362], [4.597, 3.043, -9.252], [4.644, 6.164, -9.225], [1.545, 0.05, -9.243], [0.012, 3.07, -8.224], [3.055, 3.055, -8.182], [0.02, 6.154, -8.164], [3.082, 0.032, -8.151], [3.071, 4.615, -7.099], [0.013, 4.6, -7.102], [0.011, 1.547, -7.088], [3.075, 1.55, -7.057], [4.621, 4.611, -6.008], [4.628, 1.548, -5.993], [1.54, 4.612, -5.996], [1.535, 1.542, -5.983], [1.538, -0.003, -4.901], [1.54, 3.08, -4.895], [4.621, -0.002, -4.91], [4.62, 3.082, -4.9], [3.079, 3.079, -3.81], [3.079, 0.0, -3.81], [6.157, 3.079, -3.81], [6.157, 0.0, -3.81], [3.079, 4.618, -2.721], [3.079, 1.539, -2.721], [6.157, 4.618, -2.721], [6.157, 1.539, -2.721], [4.618, 1.539, -1.633], [4.618, 4.618, -1.633], [1.539, 1.539, -1.633], [1.539, 4.618, -1.633], [4.618, 3.079, -0.544], [4.618, 0.0, -0.544], [1.539, 3.079, -0.544], [1.539, 0.0, -0.544], [0.0, 0.0, 0.544], [0.0, 3.079, 0.544], [3.079, 0.0, 0.544], [3.079, 3.079, 0.544], [0.0, 1.539, 1.633], [0.0, 4.618, 1.633], [3.079, 1.539, 1.633], [3.079, 4.618, 1.633], [1.539, 4.618, 2.721], [1.539, 1.539, 2.721], [4.618, 4.618, 2.721], [4.618, 1.539, 2.721], [1.539, 0.0, 3.81], [1.539, 3.079, 3.81], [4.618, 0.0, 3.81], [4.618, 3.079, 3.81], [3.072, 3.076, 4.9], [3.076, 0.009, 4.893], [6.164, 3.079, 4.914], [6.161, 0.003, 4.906], [3.073, 4.628, 5.969], [0.018, 4.629, 6.011], [3.071, 1.537, 5.996], [0.003, 1.533, 6.012], [4.599, 4.635, 7.05], [4.608, 1.54, 7.091], [1.575, 4.633, 7.108], [1.543, 1.523, 7.115], [4.573, 6.16, 8.154], [4.601, 3.103, 8.14], [1.583, 3.064, 8.162], [1.585, 6.174, 8.276], [6.104, 5.83, 9.172], [0.01, 3.352, 9.153], [3.104, 3.074, 9.272], [3.153, 6.136, 9.46], [3.737, 1.75, 11.144], [2.754, 4.4, 11.19], [5.241, 5.59, 11.338], [0.213, 3.076, 11.412], [1.406, 0.668, 11.609], [4.526, 3.697, 13.18], [0.896, 4.957, 13.171], [5.737, 1.26, 13.213], [2.116, 2.497, 13.199], [3.338, 0.007, 13.223], [2.711, 4.344, 15.099], [0.231, 3.092, 15.097], [3.91, 1.888, 15.133], [1.469, 0.635, 15.114], [5.178, 5.554, 15.117], [0.846, 4.945, 16.991], [4.552, 3.713, 17.034], [2.09, 2.499, 17.011], [5.786, 1.257, 17.0], [3.302, 0.035, 17.014], [5.17, 5.58, 18.885], [2.69, 4.313, 18.91], [0.224, 3.118, 18.922], [3.93, 1.874, 18.902], [1.476, 0.63, 18.91]]}}], "notes_on_the_results": {"notes": ["the search could add or remove atoms at the chemical potentials given, as if from a reservoir, and the interface energy includes what that gained; had the two crystals been their only source, with pure elements left over, the same cells would give 1.62 J/m², or less if those elements reacted in turn"]}, "run_times": ["structure search with the learned potential PET-MAD (111 atoms): 678 s on 16 vCPUs (AMD EPYC).", "r²SCAN relaxation in our DFT code (111 atoms): 76 s on 16 vCPUs (AMD EPYC).", "r²SCAN single point in our DFT code (111 atoms): 249 s on 16 vCPUs (AMD EPYC)."]}